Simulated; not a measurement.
{"formula": "SrMo6S8", "space_group": "R-3", "property": "phonon spectrum", "method": {"name": "harmonic phonons by finite displacements in r²SCAN", "program": "The DFT code for the forces and phonopy 4.13 for the interpolation, with our own scripts for the force constants and sums", "known_error": "In our tests on crystals that r²SCAN makes magnetic metals, the highest optical frequency at Γ, without any longitudinal shift, was typically 4% from the measured one and at worst 19% (12 crystals), but it gave a stable ferromagnet (hcp Co) a large imaginary mode in two programs."}, "notes": ["The force constants are from frozen waves at 4 distinct wavevectors, on a superlattice that is at least 13 Å across.", "The electrons are smeared by 0.15 eV, which weakens any anomaly that comes from the Fermi surface.", "The sums over the modes are given whether or not the crystal survives to each temperature, and leave out anharmonicity, thermal expansion, the electrons' part and the spins' part.", "The k-points can move a metal's low modes far: in our tests a denser mesh raised one by half in one metal, and made a large imaginary one real in another.", "The spectrum is that of this magnetic state, and weak moments that the real metal lacks could hide an instability.", "An instability that the Fermi surface causes between the calculated wavevectors could be missed, as could a weak one to a uniform strain.", "The Debye temperature is that of a Debye spectrum with the same mean frequency, and can lie far from the usual one, which rests on the sound waves.", "The dispersion's lines are in the reciprocal axes of the conventional cell, and run from Γ up to the wave that doubles the primitive cell. A point with * is interpolated, which is least sure for the lowest branches, and can make a real mode imaginary.", "Wavevectors q are in the reciprocal axes of the conventional cell."], "caution": "The crystal's structure or ground state is in some doubt; see the notes after the results.", "values": {"has_imaginary_modes": false, "highest_frequency_cm-1": 440, "optical_frequencies_at_gamma_cm-1": [65, 65, 107, 107, 114, 114, 122, 147, 169, 169, 180, 199, 215, 215, 219, 219, 241, 241, 241, 249, 250, 250, 252, 252, 254, 263, 263, 264, 267, 281, 288, 288, 298, 298, 340, 352, 352, 354, 354, 360, 434, 440], "frequencies_at_zone_boundary_cm-1": {"q = (1/2, 0, 1/2)": [42, 52, 57, 61, 68, 85, 93, 116, 117, 130, 133, 149, 176, 188, 207, 212, 212, 223, 225, 235, 239, 240, 244, 251, 253, 255, 255, 259, 262, 264, 268, 271, 281, 286, 291, 296, 303, 343, 349, 350, 354, 358, 361, 436, 437], "q = (0, 1/2, 1)": [54, 56, 59, 68, 75, 86, 89, 101, 107, 135, 143, 150, 166, 190, 200, 212, 213, 223, 225, 233, 235, 240, 247, 249, 257, 257, 260, 261, 264, 267, 268, 273, 282, 289, 291, 296, 304, 342, 347, 349, 354, 360, 363, 434, 438], "q = (0, 0, 3/2)": [54, 54, 79, 79, 86, 86, 107, 107, 108, 119, 130, 146, 146, 190, 205, 205, 215, 215, 228, 233, 237, 242, 242, 256, 258, 258, 263, 263, 263, 270, 270, 272, 288, 289, 289, 302, 302, 344, 346, 346, 358, 358, 360, 435, 435]}, "dispersion_cm-1": {"(ζ, 0, 0)": {"ζ = 0": [0, 0, 0, 65, 65, 107, 107, 114, 114, 122, 147, 169, 169, 180, 199, 215, 215, 219, 219, 241, 241, 241, 249, 250, 250, 252, 252, 254, 263, 263, 264, 267, 281, 288, 288, 298, 298, 340, 352, 352, 354, 354, 360, 434, 440], "ζ = 3/4*": [51, 53, 65, 66, 77, 89, 93, 103, 113, 118, 149, 152, 162, 188, 206, 209, 216, 218, 220, 234, 237, 241, 242, 252, 254, 256, 261, 263, 264, 266, 268, 273, 284, 287, 289, 299, 303, 343, 347, 348, 357, 359, 361, 433, 438], "ζ = 3/2": [54, 56, 59, 68, 75, 86, 89, 101, 107, 135, 143, 150, 166, 190, 200, 212, 213, 223, 225, 233, 235, 240, 247, 249, 257, 257, 260, 261, 264, 267, 268, 273, 282, 289, 291, 296, 304, 342, 347, 349, 354, 360, 363, 434, 438]}, "(ζ, ζ, 0)": {"ζ = 0": [0, 0, 0, 65, 65, 107, 107, 114, 114, 122, 147, 169, 169, 180, 199, 215, 215, 219, 219, 241, 241, 241, 249, 250, 250, 252, 252, 254, 263, 263, 264, 267, 281, 288, 288, 298, 298, 340, 352, 352, 354, 354, 360, 434, 440], "ζ = 1/3*": [42, 51, 56, 63, 80, 81, 98, 102, 109, 129, 148, 152, 166, 190, 201, 213, 216, 221, 225, 233, 235, 243, 245, 250, 254, 256, 258, 259, 263, 265, 269, 271, 283, 289, 289, 297, 302, 342, 348, 350, 354, 360, 361, 433, 439], "ζ = 1/2": [54, 56, 59, 68, 75, 86, 89, 101, 107, 135, 143, 150, 166, 190, 200, 212, 213, 223, 225, 233, 235, 240, 247, 249, 257, 257, 260, 261, 264, 267, 268, 273, 282, 289, 291, 296, 304, 342, 347, 349, 354, 360, 363, 434, 438]}, "(0, 0, ζ)": {"ζ = 0": [0, 0, 0, 65, 65, 107, 107, 114, 114, 122, 147, 169, 169, 180, 199, 215, 215, 219, 219, 241, 241, 241, 249, 250, 250, 252, 252, 254, 263, 263, 264, 267, 281, 288, 288, 298, 298, 340, 352, 352, 354, 354, 360, 434, 440], "ζ = 3/4*": [45, 45, 67, 67, 78, 92, 92, 112, 112, 115, 142, 164, 164, 185, 211, 211, 212, 217, 217, 238, 238, 238, 243, 252, 252, 254, 262, 262, 263, 267, 267, 271, 283, 286, 286, 301, 301, 343, 347, 347, 358, 358, 360, 435, 437], "ζ = 3/2": [54, 54, 79, 79, 86, 86, 107, 107, 108, 119, 130, 146, 146, 190, 205, 205, 215, 215, 228, 233, 237, 242, 242, 256, 258, 258, 263, 263, 263, 270, 270, 272, 288, 289, 289, 302, 302, 344, 346, 346, 358, 358, 360, 435, 435]}}, "density_of_states": {"bin_width_cm-1": 25, "percent_of_modes": [0, 2, 7, 5, 6, 4, 4, 2, 10, 11, 19, 9, 2, 6, 8, 0, 0, 4]}, "mean_frequency_cm-1": 229, "mean_frequency_by_element_cm-1": {"Sr": 90, "Mo": 208, "S": 262}, "debye_temperature_of_the_mean_frequency_K": 439, "widest_gap_cm-1": 70, "branch_groups": [{"branches": 14, "range_cm-1": [0, 190], "kinetic_energy_percent": {"Mo": 48, "S": 31, "Sr": 21}}, {"branches": 18, "range_cm-1": [199, 273], "kinetic_energy_percent": {"S": 59, "Mo": 40}}, {"branches": 5, "range_cm-1": [281, 304], "kinetic_energy_percent": {"Mo": 55, "S": 45}}, {"branches": 6, "range_cm-1": [340, 363], "kinetic_energy_percent": {"S": 83, "Mo": 17}}, {"branches": 2, "range_cm-1": [433, 440], "kinetic_energy_percent": {"S": 87, "Mo": 12}}], "zero_point_energy_meV_per_atom": 42.5, "vibrational_free_energy_meV_per_atom": {"50 K": 42, "100 K": 39, "200 K": 25, "298 K": 2, "600 K": -112, "1000 K": -322}, "vibrational_entropy_J_per_K_mol_atoms": {"50 K": 2.6, "100 K": 7.9, "200 K": 19.0, "298 K": 27.4, "600 K": 43.7, "1000 K": 56.2}, "isochoric_heat_capacity_J_per_K_mol_atoms": {"50 K": 4.6, "100 K": 11.7, "200 K": 19.6, "298 K": 22.2, "600 K": 24.2, "1000 K": 24.7}, "isochoric_specific_heat_at_298_K_J_per_g_K": 0.363, "mean_on_site_force_constant_N_per_m": {"Sr": 54, "Mo": 289, "S": 146}, "rms_displacement_along_one_axis_at_298_K_Å": {"Sr": 0.136, "Mo": 0.083, "S": 0.101}, "rms_displacement_along_one_axis_at_0_K_Å": {"Sr": 0.051, "Mo": 0.035, "S": 0.051}, "rms_displacement_by_axis_at_298_K_Å": {"Sr": {"c": 0.077, "perpendicular to c": 0.157}, "Mo": {"c": 0.073, "perpendicular to c": 0.087}, "S": {"c": 0.089, "perpendicular to c": 0.106}}}, "structure": {"cell": {"a": 9.314, "c": 11.624}, "sites": [["Sr", "3a", 0, 0, 0], ["Mo", "18f", 0.0134, 0.1704, 0.4053], ["S", "6c", 0, 0, 0.2467], ["S", "18f", 0.0115, 0.3768, 0.2517]], "relaxed_in": "r²SCAN", "starting_structure": "a measured one from the Crystallography Open Database"}, "ground_state": {"method": "r²SCAN", "program": "dft", "energy_above_hull_meV_per_atom": 0, "magnetic_order": "ferromagnetic", "kind_of_order_is_decided_in_this_method": false}, "notes_on_the_results": {"notes": ["The zone's boundary is listed only where a wave doubles the cell. The softest mode there has 69% of its kinetic energy on Mo and 31% on S, and moves the atoms mostly perpendicular to c.", "The forces are those of its calculated ferromagnetic order at 0 K.", "The remaining notes are on the crystal's structure and ground state.", "The magnetic order is undecided, since a rougher run with opposed spins, which are slight within the atomic spheres, ended near or below parallel spins and wasn't followed up. DFT often gives a metal weak moments that the real one lacks, so this one's may not be real.", "The ground state's Fermi level lies about 0.4 eV below a gap of about 1.2 eV, with 2 holes between them for every 15 atoms."]}, "run_times": {"this_property": ["r²SCAN single point, 73 runs (spin-polarised): from 22 s (15 atoms, 432 k-points) to 10 min (30 atoms, 216 k-points) on 16 vCPUs, summing to 5.1 h.", "phonopy, phonon spectrum and thermal properties from given force constants (15 atoms): 2 s on 4 vCPUs (AMD EPYC).", "phonopy, phonon density of states from given force constants (15 atoms): 1 s on 4 vCPUs (AMD EPYC).", "phonopy, phonon dispersion from given force constants (15 atoms): 1 s on 4 vCPUs (AMD EPYC).", "Together these used 82 vCPU-hours."]}}